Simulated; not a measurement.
{"material": "amorphous P₁O₂.₁₄N₀.₂₄ on GaN", "family": "amorphous insulators on GaN and silicon carbide", "design": {"channel": "GaN", "host": "P", "guest": "P", "share": 0.3, "nitrogen": 0.1}, "what": "one cell of amorphous P₁O₂.₁₄N₀.₂₄", "formula": "N8O73P34", "method": "Quenched from the melt with the learned potential PET-MAD, which also gave the vibrations, and relaxed with its cell in r²SCAN (our DFT code). The gap with vibrations is from one snapshot, so its difference from the gap at rest is noisy. A gap is at Γ. It passes over one filled level for every 20 anions, and up to as many empty ones that are spread over fewer than ten atoms. The optical permittivity is from r²SCAN in VASP.", "check_against_measurements": {"summary": "Barriers for holes were compared with 18 photoemission values from three groups, mostly of simple oxides on GaN. A change of insulator within one group's values was 0.63 eV off, against 1.03 eV for predicting no change, but among the metal oxides alone it was hardly better than predicting no change. Barriers for electrons failed the same check (1.6 eV off, no better than no change), and oxynitrides, the interface's own dipole and the other properties are unchecked.", "properties": {"barrier for holes": {"bar": "missed, with an error in a change of 0.63 eV, where 0.5 was allowed and predicting no change gives 1.03", "least_change_taken_as_resolved": "0.65 eV"}}, "failed": {"barrier for electrons": "an error in a change of 1.63 eV, against a bar of 0.50 and 1.60 for predicting no change"}}, "known_limit": "Against 12 measured cases on GaN and SiC, ten of this method's conduction edges were within about 0.8 eV, as often high as low. MgO's was about 3 eV too low, and that of an oxide of Al and Ti 1.5 eV too high. So a change in the barrier for electrons between insulators was no better than predicting none.", "caveats": ["By our own rule, a cell is partly crystallised if its cations' strongest Bragg peak is over half a perfect crystal's. Glassy ones have 0.15 to 0.4 of it, and some lie between.", "The hybrid's gaps of these glasses can miss those of real films by about 2 eV either way. Silica's is 9.9 eV against a measured 8.9 (Afanas'ev and Stesmans, 2000), and MgO's barriers on GaN are 2.3 eV for holes and 0.1 for electrons, against a measured 1.2 and 2.8 (Supardan and colleagues, 2019)."], "quench_ps": 14.4, "partly_crystallised": false, "density_g_cm3": 1.759, "optical_permittivity_zz": 1.931, "gap_ev": {"r2scan": 4.833, "hse06": 5.875, "dielectric_dependent_pbe0": 9.381, "dielectric_dependent_pbe0_with_vibrations": 9.188}, "cations": {"P": {"anions_around": 4.029, "median_bond_angstrom": 1.575}}, "largest_force_left_ev_angstrom": 0.033, "structure_from_learned_potential": {"lattice_angstrom": [[13.228, 0.0, 0.0], [0.0, 13.228, 0.0], [0.0, 0.0, 13.228]], "sites_fractional": [["N", 0.0738, 0.1505, 0.5267], ["O", 0.9855, 0.588, 0.3275], ["O", 0.9202, 0.6414, 0.6583], ["O", 0.5009, 0.2131, 0.627], ["P", 0.0505, 0.0931, 0.2629], ["P", 0.3917, 0.8677, 0.6919], ["P", 0.873, 0.5593, 0.6045], ["P", 0.5701, 0.1329, 0.574], ["O", 0.7036, 0.933, 0.2265], ["O", 0.3907, 0.1739, 0.1367], ["O", 0.312, 0.1645, 0.7879], ["P", 0.4676, 0.1035, 0.1816], ["O", 0.4153, 0.6259, 0.614], ["O", 0.9994, 0.9205, 0.0371], ["P", 0.9156, 0.342, 0.676], ["O", 0.7822, 0.6827, 0.3153], ["P", 0.6511, 0.5664, 0.6068], ["O", 0.3023, 0.0806, 0.9623], ["O", 0.4558, 0.6971, 0.4636], ["P", 0.4973, 0.0358, 0.3976], ["O", 0.3794, 0.3695, 0.129], ["P", 0.832, 0.7189, 0.225], ["O", 0.0278, 0.9854, 0.2043], ["P", 0.6202, 0.214, 0.0731], ["O", 0.4428, 0.8096, 0.1205], ["O", 0.5266, 0.2779, 0.0428], ["P", 0.6976, 0.9943, 0.3392], ["O", 0.5702, 0.0304, 0.6126], ["O", 0.9166, 0.8299, 0.4837], ["O", 0.4675, 0.1192, 0.896], ["O", 0.8128, 0.2712, 0.6625], ["O", 0.8749, 0.8397, 0.2339], ["O", 0.634, 0.1578, 0.7979], ["P", 0.7854, 0.8781, 0.1669], ["O", 0.7791, 0.928, 0.3972], ["O", 0.1465, 0.0312, 0.0404], ["N", 0.135, 0.0919, 0.341], ["O", 0.5668, 0.7955, 0.8739], ["O", 0.5223, 0.1335, 0.4598], ["P", 0.1263, 0.0666, 0.4609], ["P", 0.9021, 0.973, 0.994], ["P", 0.5228, 0.3191, 0.6843], ["O", 0.2124, 0.9185, 0.8944], ["O", 0.8321, 0.2877, 0.2919], ["N", 0.4157, 0.497, 0.4565], ["O", 0.7605, 0.5838, 0.5647], ["O", 0.4079, 0.9802, 0.4424], ["N", 0.9838, 0.3223, 0.5807], ["P", 0.1697, 0.5912, 0.5276], ["O", 0.3212, 0.7941, 0.7299], ["P", 0.9848, 0.9148, 0.5445], ["P", 0.0342, 0.6362, 0.2144], ["O", 0.9415, 0.1272, 0.2945], ["O", 0.6291, 0.1272, 0.99], ["O", 0.4676, 0.9988, 0.1283], ["O", 0.9517, 0.3343, 0.7788], ["O", 0.2982, 0.9319, 0.0712], ["O", 0.0707, 0.1408, 0.1553], ["P", 0.353, 0.1687, 0.889], ["P", 0.9029, 0.2308, 0.3513], ["O", 0.8636, 0.4543, 0.6548], ["O", 0.7527, 0.7676, 0.1373], ["O", 0.4422, 0.9203, 0.9583], ["P", 0.0181, 0.5744, 0.4359], ["O", 0.8774, 0.9779, 0.5575], ["O", 0.4587, 0.9263, 0.7732], ["O", 0.8624, 0.9654, 0.8933], ["O", 0.0451, 0.9693, 0.4578], ["P", 0.4911, 0.7082, 0.5765], ["O", 0.4485, 0.0877, 0.2957], ["N", 0.266, 0.629, 0.4692], ["O", 0.8116, 0.9457, 0.0766], ["P", 0.3762, 0.6003, 0.4922], ["P", 0.4136, 0.9027, 0.0724], ["O", 0.4814, 0.8145, 0.6217], ["O", 0.9441, 0.0802, 0.0378], ["P", 0.5045, 0.4295, 0.4977], ["O", 0.5984, 0.508, 0.5189], ["N", 0.231, 0.0362, 0.505], ["O", 0.5374, 0.3411, 0.4415], ["O", 0.9117, 0.6584, 0.1689], ["P", 0.4034, 0.2878, 0.0613], ["P", 0.5222, 0.8947, 0.8699], ["O", 0.0726, 0.5514, 0.1572], ["P", 0.723, 0.2921, 0.589], ["P", 0.9973, 0.2363, 0.5041], ["P", 0.5827, 0.1071, 0.8798], ["O", 0.4879, 0.3227, 0.7875], ["O", 0.7307, 0.8408, 0.5616], ["O", 0.36, 0.9589, 0.6242], ["O", 0.4725, 0.4003, 0.6131], ["P", 0.8117, 0.8886, 0.5065], ["O", 0.7298, 0.0983, 0.3251], ["N", 0.35, 0.2629, 0.9606], ["P", 0.2379, 0.9849, 0.9769], ["O", 0.0729, 0.6657, 0.489], ["N", 0.587, 0.9654, 0.3733], ["O", 0.0083, 0.2815, 0.3876], ["O", 0.8858, 0.1901, 0.4639], ["O", 0.5977, 0.9865, 0.8789], ["P", 0.0419, 0.032, 0.0932], ["O", 0.7139, 0.2628, 0.0978], ["O", 0.1699, 0.5638, 0.6335], ["O", 0.1098, 0.5022, 0.4538], ["O", 0.7462, 0.3567, 0.5039], ["O", 0.5759, 0.1457, 0.1684], ["O", 0.2872, 0.8415, 0.4907], ["O", 0.6779, 0.1822, 0.5616], ["P", 0.3058, 0.9476, 0.5128], ["O", 0.0738, 0.7363, 0.2382], ["O", 0.6031, 0.6806, 0.5908], ["O", 0.639, 0.5331, 0.71], ["O", 0.9224, 0.5381, 0.4929], ["O", 0.0403, 0.8872, 0.6341], ["O", 0.64, 0.3323, 0.6661]]}, "structure_after_r2scan": {"lattice_angstrom": [[12.794, 0.263, -0.779], [0.263, 13.592, 0.468], [-0.779, 0.468, 12.735]], "sites_fractional": [["N", 0.1205, 0.1759, 0.5145], ["O", 0.9569, 0.5494, 0.3444], ["O", 0.9369, 0.5911, 0.6956], ["O", 0.5076, 0.1963, 0.6126], ["P", 0.0367, 0.1506, 0.2312], ["P", 0.4027, 0.8627, 0.6933], ["P", 0.8808, 0.519, 0.6369], ["P", 0.579, 0.1189, 0.5649], ["O", 0.7418, 0.9874, 0.2162], ["O", 0.3643, 0.1743, 0.1107], ["O", 0.3112, 0.1514, 0.7394], ["P", 0.4447, 0.0963, 0.1603], ["O", 0.4188, 0.6169, 0.6402], ["O", 0.0005, 0.9466, 0.0408], ["P", 0.9394, 0.3032, 0.6985], ["O", 0.8231, 0.7288, 0.3622], ["P", 0.6493, 0.5408, 0.6296], ["O", 0.2785, 0.0711, 0.9202], ["O", 0.4392, 0.6911, 0.4793], ["P", 0.5087, 0.0295, 0.3827], ["O", 0.3438, 0.3646, 0.0752], ["P", 0.8411, 0.7483, 0.2533], ["O", 0.007, 0.0402, 0.1926], ["P", 0.6043, 0.2087, 0.0698], ["O", 0.41, 0.8176, 0.1472], ["O", 0.503, 0.2695, 0.0227], ["P", 0.7206, 0.0186, 0.3385], ["O", 0.5877, 0.0158, 0.6027], ["O", 0.9778, 0.8603, 0.4853], ["O", 0.4542, 0.1042, 0.8976], ["O", 0.8355, 0.2364, 0.6705], ["O", 0.9004, 0.8564, 0.2303], ["O", 0.6204, 0.0999, 0.7916], ["P", 0.7971, 0.9047, 0.1664], ["O", 0.81, 0.9455, 0.3997], ["O", 0.133, 0.0674, 0.0263], ["N", 0.1358, 0.148, 0.3102], ["O", 0.5769, 0.784, 0.923], ["O", 0.5233, 0.1265, 0.4426], ["P", 0.1551, 0.1037, 0.4322], ["P", 0.8934, 0.9771, 0.9718], ["P", 0.5329, 0.2871, 0.6854], ["O", 0.1281, 0.9536, 0.8709], ["O", 0.8123, 0.338, 0.3066], ["N", 0.3871, 0.5014, 0.4744], ["O", 0.7608, 0.5517, 0.595], ["O", 0.4383, 0.9581, 0.4352], ["N", 0.0053, 0.3048, 0.6027], ["P", 0.1571, 0.5925, 0.5583], ["O", 0.3249, 0.8016, 0.7333], ["P", 0.0434, 0.9508, 0.5336], ["P", 0.0033, 0.6031, 0.232], ["O", 0.9335, 0.2016, 0.2582], ["O", 0.6319, 0.1354, 0.9843], ["O", 0.4362, 0.9995, 0.1046], ["O", 0.9847, 0.2751, 0.8063], ["O", 0.2614, 0.9284, 0.0423], ["O", 0.0427, 0.1821, 0.1106], ["P", 0.3365, 0.1566, 0.8522], ["P", 0.9015, 0.274, 0.3477], ["O", 0.8769, 0.4126, 0.6887], ["O", 0.7392, 0.8049, 0.1721], ["O", 0.4161, 0.894, 0.9547], ["P", 0.0017, 0.5487, 0.4592], ["O", 0.9297, 0.9967, 0.5604], ["O", 0.4791, 0.9128, 0.7804], ["O", 0.8554, 0.9507, 0.8677], ["O", 0.0701, 0.0133, 0.4319], ["P", 0.4916, 0.6943, 0.5967], ["O", 0.4311, 0.0752, 0.2784], ["N", 0.2427, 0.6425, 0.4959], ["O", 0.8064, 0.946, 0.0536], ["P", 0.3574, 0.6022, 0.5124], ["P", 0.3813, 0.8979, 0.0686], ["O", 0.4909, 0.7972, 0.6384], ["O", 0.9149, 0.0926, 0.9934], ["P", 0.4871, 0.4284, 0.502], ["O", 0.5858, 0.4998, 0.5313], ["N", 0.271, 0.0599, 0.4594], ["O", 0.5125, 0.3551, 0.4308], ["O", 0.8851, 0.6701, 0.1891], ["P", 0.3743, 0.2807, 0.0212], ["P", 0.5218, 0.8786, 0.9001], ["O", 0.0093, 0.5256, 0.1608], ["P", 0.7329, 0.2704, 0.5965], ["P", 0.0224, 0.248, 0.506], ["P", 0.5722, 0.0844, 0.8875], ["O", 0.5044, 0.2768, 0.7916], ["O", 0.8003, 0.8492, 0.577], ["O", 0.3766, 0.9525, 0.6117], ["O", 0.4742, 0.3782, 0.619], ["P", 0.8666, 0.9049, 0.5141], ["O", 0.7399, 0.1225, 0.3435], ["N", 0.322, 0.251, 0.9132], ["P", 0.1939, 0.0011, 0.9496], ["O", 0.0406, 0.6468, 0.5056], ["N", 0.6084, 0.9771, 0.3519], ["O", 0.0097, 0.3214, 0.3951], ["O", 0.9112, 0.2005, 0.4532], ["O", 0.5868, 0.9701, 0.9351], ["P", 0.0235, 0.068, 0.0704], ["O", 0.6949, 0.256, 0.1161], ["O", 0.1726, 0.5705, 0.6716], ["O", 0.111, 0.4936, 0.4919], ["O", 0.7423, 0.3472, 0.5145], ["O", 0.5582, 0.129, 0.1553], ["O", 0.28, 0.8612, 0.464], ["O", 0.6876, 0.1686, 0.5593], ["P", 0.3236, 0.9554, 0.4873], ["O", 0.0749, 0.677, 0.2712], ["O", 0.6085, 0.6591, 0.6132], ["O", 0.6396, 0.4981, 0.7344], ["O", 0.9151, 0.5038, 0.5203], ["O", 0.1281, 0.9331, 0.6188], ["O", 0.6544, 0.2981, 0.6794]]}, "run_times": ["r²SCAN and HSE06 on the channel's crystal in our DFT code (4 atoms): 11 s on 16 vCPUs (Intel Xeon).", "melt, quench and vibrations of the glass with PET-MAD, 6 runs (115 atoms): 1,892 to 2,780 s each on 4 vCPUs (AMD EPYC).", "r²SCAN relaxation of the glass in our DFT code, 4 runs (115 atoms): 360 to 850 s each on 16 vCPUs (AMD EPYC, Intel Xeon).", "levels of the glass in our DFT code, once with HSE06 and twice with dielectric-dependent PBE0, 4 runs (115 atoms): 270 to 405 s each on 16 vCPUs (AMD EPYC).", "r²SCAN relaxation of the glass in our DFT code, with no result, 2 runs: 661 to 1,967 s each on 16 vCPUs (AMD EPYC).", "melt and quench of the insulator on the channel with PET-MAD, 10 runs (295 atoms): 1,335 to 2,876 s each on 16 vCPUs (AMD EPYC, Intel Xeon).", "r²SCAN relaxation of the stack in our DFT code, 10 runs (385 atoms): 845 to 1,955 s each on 16 vCPUs (Intel Xeon)."]}